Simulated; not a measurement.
{"formula": "RbCuHfSe3", "space_group": "P2_1/m", "property": "electric field gradients and quadrupole couplings", "method": {"name": "r²SCAN+rVV10", "program": "dft", "known_error": "In our tests on 74 crystals, 83 quadrupole couplings of various elements lay typically 10% from the measured ones, and within 25% four times in five, though small ones can be far off."}, "notes": ["The gradients are for atoms at rest. Vzz is the tensor's principal value of largest size. A coupling is the size of eQVzz/h, for the isotope's tabulated quadrupole moment Q (Stone, IAEA, INDC(NDS)-0833, 2021). A site's number counts its element's sites in the structure's order.", "Spin–orbit coupling is left out, which can move the gradients at and beside Hf. In our tests it moved some heavy elements' by next to nothing, and Bi's in Bi₂Se₃ by over half.", "The remaining notes are on the crystal's structure and ground state.", "r²SCAN+rVV10 puts Cu's and Ag's filled d levels too high, so such a compound's gap is typically 0.6 to 1.1 eV too narrow, and can close."], "structure": {"cell": {"a": 8.905, "b": 3.88, "c": 9.626, "beta": 112.83}, "sites": [["Rb", "2e", 0.2285, 0.25, 0.2593], ["Cu", "2e", 0.0815, 0.25, 0.5991], ["Hf", "2e", 0.6892, 0.25, 0.1637], ["Se", "2e", 0.1169, 0.25, 0.8622], ["Se", "2e", 0.5302, 0.25, 0.8545], ["Se", "2e", 0.7791, 0.25, 0.4539]], "relaxed_in": "r²SCAN+rVV10", "starting_structure": "a calculated one from the Alexandria database"}, "values": {"sites": {"Rb": {"Vzz_1e21_V_per_m2": -3.38, "asymmetry": 0.44, "isotope": "87Rb", "quadrupole_coupling_size_MHz": 10.9, "highest_NQR_line_MHz": 5.64}, "Cu": {"Vzz_1e21_V_per_m2": 2.12, "asymmetry": 0.07, "Vzz_axis": "at 20° to its shortest bond (to Se)", "isotope": "63Cu", "quadrupole_coupling_size_MHz": 11.3, "highest_NQR_line_MHz": 5.64}, "Hf": {"Vzz_1e21_V_per_m2": -8.76, "asymmetry": 0.36, "isotope": "177Hf", "quadrupole_coupling_size_MHz": 713, "highest_NQR_line_MHz": 151}, "Se1": {"Vzz_1e21_V_per_m2": 7.8, "asymmetry": 0.6}, "Se2": {"Vzz_1e21_V_per_m2": -3.39, "asymmetry": 0.47}, "Se3": {"Vzz_1e21_V_per_m2": -9.75, "asymmetry": 0.76}}}, "ground_state": {"method": "r²SCAN+rVV10", "program": "dft", "energy_above_hull_meV_per_atom": 0, "magnetic_order": "none"}, "notes_on_the_results": {"notes": ["By Löwdin's projections, Cu's d orbitals hold 9.78 electrons, and dxy + dx²−y² − (dxz + dyz)/2 − dz² is +0.04, with z along the axis of Vzz. These counts move charge from anions to cations, so they compare only between sites with like neighbours, and to about 0.03 electron. A positive imbalance makes Vzz more positive, but uneven p orbitals, which aren't counted, often outweigh it."]}, "run_times": {"this_property": ["r²SCAN+rVV10 single point with electric field gradients (12 atoms, 120 k-points): 32 s on 16 vCPUs (Intel Xeon).", "r²SCAN+rVV10 single point (12 atoms, 120 k-points): 23 s on 16 vCPUs (Intel Xeon).", "Together these used 15 vCPU-minutes."]}}